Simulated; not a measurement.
{"formula": "Th2Cd3Sn3", "space_group": "Pmmm", "property": "electric field gradients and quadrupole couplings", "method": {"name": "r²SCAN", "program": "dft", "known_error": "In our tests on 74 crystals, 83 quadrupole couplings of various elements lay typically 10% from the measured ones, and within 25% four times in five, though small ones can be far off."}, "notes": ["The gradients are for atoms at rest. Vzz is the tensor's principal value of largest size. A coupling is the size of eQVzz/h, for the isotope's tabulated quadrupole moment Q (Stone, IAEA, INDC(NDS)-0833, 2021). A site's number counts its element's sites in the structure's order.", "Spin–orbit coupling is left out, which can move the gradients at and beside Th and Sn. In our tests it moved some heavy elements' by next to nothing, and Bi's in Bi₂Se₃ by over half.", "We haven't compared a gradient at Th with measurement, so the known error doesn't cover it."], "caution": "Some of these results are doubtful; see the notes after them.", "values": {"sites": {"Th": {"Vzz_1e21_V_per_m2": 3.9, "asymmetry": 0.47, "Vzz_axis": "along b", "isotope": "229Th", "quadrupole_coupling_size_MHz": 293, "highest_NQR_line_MHz": 84.6}, "Cd1": {"Vzz_1e21_V_per_m2": -7.13, "asymmetry": 0.52}, "Cd2": {"Vzz_1e21_V_per_m2": 6.57, "asymmetry": 0.33}, "Sn1": {"Vzz_1e21_V_per_m2": 25.8, "asymmetry": 0.03}, "Sn2": {"Vzz_1e21_V_per_m2": 28.5, "asymmetry": 0.35}, "Sn3": {"Vzz_1e21_V_per_m2": 21.9, "asymmetry": 0.32}}}, "structure": {"cell": {"a": 4.698, "b": 4.851, "c": 9.131}, "sites": [["Th", "2q", 0, 0, 0.2567], ["Cd", "1e", 0, 0.5, 0], ["Cd", "2t", 0.5, 0.5, 0.2374], ["Sn", "1b", 0.5, 0, 0], ["Sn", "1d", 0.5, 0, 0.5], ["Sn", "1g", 0, 0.5, 0.5]], "relaxed_in": "r²SCAN", "starting_structure": "a calculated one from the Alexandria database"}, "ground_state": {"method": "r²SCAN", "program": "dft", "energy_above_hull_meV_per_atom": 29, "magnetic_order": "none"}, "notes_on_the_results": {"notes": ["At Th, a coarser mesh of k-points changes the gradient by 7%.", "At Cd1, Cd2, Sn1, Sn2 and Sn3, a coarser mesh of k-points may change the gradient by up to a quarter, or by 0.04 × 10²¹ V/m² where it is small."]}, "run_times": {"this_property": ["r²SCAN single point with electric field gradients, 2 runs (8 atoms): 15 s (900 k-points) and 43 s (1,960 k-points) on 16 vCPUs (Intel Xeon)."]}}